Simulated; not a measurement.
{"formula": "C13H11Br2NO3S2", "space_group": "P-1", "property": "refractive index and optical absorption", "method": {"name": "r²SCAN+rVV10 by independent particles, moved to HSE06's gap, without excitons, local fields, phonons or spin–orbit coupling", "program": "dft", "known_error": "In our tests on three crystals of molecules or rare-gas atoms the refractive index was 6 to 9% too high, partly because their relaxed cells are denser than the measured ones."}, "notes": ["Local fields, which are strong in a molecule or a molecular ion, would lower the index most along its bonds, and can halve the birefringence, though they hardly changed a carbonate's.", "The onsets rest on HSE06's gap, which is too narrow in such crystals, and leave out excitons, which lower a real edge and so take back much of that error, or reverse it. In our two tests, that gap lay 0.3 and 0.4 eV above the measured edge of absorption.", "Coordinates of k are in the reciprocal axes of the conventional cell."], "caution": "The crystal's structure or ground state is in some doubt; see the notes after the results.", "values": {"refractive_index_at_long_wavelengths": 1.99, "electronic_permittivity": 3.94, "refractive_index_at_589_nm": 2.28, "refractive_index_at_589_nm_by_polarisation": {"at 37° from a": 1.63, "at 27° from c": 2.08, "at 48° from b": 2.93}, "birefringence_at_long_wavelengths": 0.732, "birefringence_at_589_nm": 1.303, "abbe_number": null, "onset_of_direct_absorption_at_1_per_μm_eV": 2.52, "onset_above_band_gap_eV": 0.03, "onset_of_direct_absorption_at_10_per_μm_eV": 2.54, "direct_absorption_at_589_nm_per_μm": 0, "efficiency_of_an_ideal_solar_cell_0.5_μm_thick_by_direct_absorption_percent": 11.7}, "structure": {"cell": {"a": 8.968, "b": 9.378, "c": 9.566, "alpha": 71.64, "beta": 81.48, "gamma": 86.62}, "sites": [["C", "2i", 0.0447, 0.2038, 0.4045], ["C", "2i", 0.0853, 0.7338, 0.0808], ["C", "2i", 0.1344, 0.867, 0.0953], ["C", "2i", 0.1427, 0.6839, 0.9615], ["C", "2i", 0.1737, 0.1359, 0.4864], ["C", "2i", 0.253, 0.7677, 0.8541], ["C", "2i", 0.2477, 0.951, 0.984], ["C", "2i", 0.2967, 0.0869, 1.0007], ["C", "2i", 0.3062, 0.8981, 0.8648], ["C", "2i", 0.3076, 0.0867, 0.4001], ["C", "2i", 0.3947, 0.1925, 0.9106], ["C", "2i", 0.4148, 0.6267, 0.2706], ["C", "2i", 0.4293, 0.3202, 0.9581], ["H", "2i", -0.0518, 0.2266, 0.4784], ["H", "2i", -0.0129, 0.8682, 0.6564], ["H", "2i", -0.0122, 0.8747, 0.2701], ["H", "2i", 0.0823, 0.3097, 0.3208], ["H", "2i", 0.1036, 0.5806, 0.9526], ["H", "2i", 0.2475, 0.1114, 0.1013], ["H", "2i", 0.2738, -0.0062, 0.3658], ["H", "2i", 0.3445, 0.1775, 0.2987], ["H", "2i", 0.3919, 0.9603, 0.7793], ["H", "2i", 0.3983, 0.0497, 0.4675], ["H", "2i", 0.4236, 0.4977, 0.126], ["O", "2i", 0.0833, 0.9196, 0.2076], ["O", "2i", 0.1706, 0.1194, 0.6192], ["O", "2i", 0.3704, 0.3482, 0.0713], ["N", "2i", 0.4614, 0.5924, 0.143], ["S", "2i", 0.2966, 0.5294, 0.4111], ["S", "2i", 0.4946, 0.2108, 0.7347], ["Br", "2i", 0.0612, 0.3842, 0.7718], ["Br", "2i", 0.3262, 0.7013, 0.6881]], "relaxed_in": "r²SCAN+rVV10", "starting_structure": "a measured one from the Crystallography Open Database"}, "ground_state": {"method": "r²SCAN+rVV10", "program": "dft", "energy_above_hull_meV_per_atom": 264, "magnetic_order": "none"}, "notes_on_the_results": {"notes": ["Every transition is moved up by 0.63 eV, which makes the least direct gap 2.52 eV, as in HSE06. The band gap in HSE06 is 2.50 eV, and without phonons nothing is absorbed between the two.", "The transition across r²SCAN+rVV10's least direct gap, at a point near k = (0.13, 0.47, 0.22), is weak: its Kane energy 2|p|²/m is 0.22 eV, as a mean over polarisations. No transition at that point up to 3.0 eV higher has a mean Kane energy of 1 eV. But absorption is strong just above that gap, so the transition across the least direct gap doesn't describe the edge.", "Some polarisation reaches 1 per μm at 2.52 eV, and at 3.05 eV all of them do, a spread of 0.53 eV. The first polarisation lies at 45° from b and the last at 42° from a, 81° apart.", "Up to 10 eV, the mean ε₂, smoothed by 0.1 eV, has 6 peaks, of which the lowest in energy and the most prominent are 7.7 at 2.7 eV, 1.6 at 3.8 eV, 2.1 at 5.5 eV and 2.2 at 6.2 eV.", "The mean index rises by 1.2570 from 656 to 486 nm, for an Abbe number of 1.0, which doesn't count, since the crystal absorbs at or near those wavelengths.", "Sunlight (AM1.5G) offers 6.2 mA/cm² above the band gap of 2.50 eV, of which a film 500 nm thick on a mirror, with no reflection at its front, absorbs 5.8. With only the radiative loss of a perfect absorber with that gap, a film's efficiency would be 11.7%.", "The remaining notes are on the crystal's structure and ground state.", "In our tests on crystals of molecules, so narrow a gap in r²SCAN+rVV10 was typically 25 to 40% narrower than HSE06's, which may itself be too narrow."]}, "run_times": {"this_property": ["HSE06 single point with band energies (64 atoms, 12 k-points, bands at 8 k-points): 88 s on 32 vCPUs (Intel Xeon).", "r²SCAN+rVV10 single point with independent-particle optics (64 atoms, 24 k-points, 283 bands, k·p interpolation between the k-points): 78 s on 16 vCPUs (AMD EPYC).", "r²SCAN+rVV10 single point with independent-particle optics (64 atoms, 24 k-points, 1 k-point for the optics, 86 empty bands): 38 s on 16 vCPUs (AMD EPYC).", "Together these used 78 vCPU-minutes."]}}